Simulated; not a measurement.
{"formula": "BaCa2Ti2H14", "space_group": "I4/mmm", "property": "Bader charges", "method": {"name": "r²SCAN, with Bader's analysis of the density", "program": "our DFT code", "known_error": "In our tests on over 100 crystals, our DFT code's and VASP's mean charges of an element differed by 0.01 e in the median, and by about 0.3 e at most, in perchlorates, where our DFT code's match a calculation with all the electrons."}, "notes": ["Sites are numbered by element in the order of the structure's list, and are given only where an element's atoms differ by 0.05 e or more.", "A Bader charge is not an oxidation state: in a salt it's usually smaller, and in an alloy it also counts how the atoms share the space.", "Our own script averages the atoms' charges, and gives any maximum of the density on a bond between two like atoms of a non-metal or metalloid to those atoms.", "The remaining notes are on the crystal's structure and ground state.", "The gap in r²SCAN is typically 20 to 30% too narrow, by our tests."], "values": {"mean_charges_e": {"Ba": 1.53, "Ca": 1.52, "Ti": 1.71, "H": -0.57}, "charges_of_unlike_sites_e": {"H1": -0.55, "H2": -0.49, "H3": -0.62}, "mean_basin_volumes_Å3": {"Ba": 24.9, "Ca": 12.8, "Ti": 8.5, "H": 8.3}}, "structure": {"cell": {"a": 5.191, "c": 13.646}, "sites": [["Ba", "2a", 0, 0, 0], ["Ca", "4d", 0, 0.5, 0.25], ["Ti", "4e", 0, 0, 0.4039], ["H", "4e", 0, 0, 0.2703], ["H", "8j", 0.2392, 0.5, 0], ["H", "16m", 0.2345, 0.2345, 0.3585]], "relaxed_in": "r²SCAN", "starting_structure": "a calculated one from the Open Quantum Materials Database"}, "ground_state": {"method": "r²SCAN", "program": "our DFT code", "energy_above_hull_meV_per_atom": 0, "magnetic_order": "none"}, "run_times": {"this_property": ["Our DFT code, r²SCAN single point with Bader charges (19 atoms, 200 k-points): 13 s on 4 vCPUs (AMD EPYC)."]}}